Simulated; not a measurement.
{"series": "MoO2I2*, on the clean faces of conductors", "what_changes": "the face", "about": "These values are gathered from the members' own records, and the series may have further members that aren't given here. A pair of members is compared in the methods that have both. The methods disagree on it if two put it in opposite orders, each by more than any stated margin, and it's otherwise too close to tell if one is within that margin. Signs are counted likewise. A percentage is null where the mean size is within the margin. Agreement between methods doesn't show that they're right.", "quantities": [{"quantity": "the energy of MoO2I2(g) → MoO2I2*, in eV", "methods_and_checks": ["Plane-wave PAW DFT. rev-vdW-DF2 made the structures and vibrations, from starts that learned potentials proposed, and r²SCAN+rVV10, optB88-vdW and RPBE are single points on those structures. optB88-vdW is close kin to rev-vdW-DF2, so their agreement shows little, and RPBE has no dispersion, so it binds large fragments too weakly. A star marks what is adsorbed. Each fragment is alone in its cell on a clean face, where a film that grows is crowded and rough. Energies are electronic, with no zero-point energy unless they say so. Against 9 binding energies of H, O and small molecules on Ru, Rh and Ir, derived from measurements, the mean absolute error was 0.33 eV (29% of the mean size) in rev-vdW-DF2, 0.49 (43%) in r²SCAN+rVV10, 0.33 (29%) in optB88-vdW and 0.29 (25%) in RPBE. In rev-vdW-DF2, all of them were too strong. RPBE's error is mostly that of NH₃ and two alkanes, which it binds too weakly or not at all. In rev-vdW-DF2, 7 differences between them of over 0.2 eV (0.61 on average) were 25% off, and 100% had the right sign. So rev-vdW-DF2 missed our pass mark (0.2 eV and 25%, with differences under 50% off and 85% right in sign). Trends between faces are barely tested. No measured case had a halogen, a precursor or a large ligand, or was on Mo or a compound. In all 26 whole reactions that were checked against tabulated enthalpies (of metal halides, carbonyls and RuO₄), all four methods put the way from the gaseous precursor to the film too far uphill, by a mean 1.6 to 1.9 eV a molecule (47% to 57% of the mean size). Their spread doesn't show this error, and how it's shared among the steps is unknown."], "members": [{"member": "Mo(110)", "rev-vdW-DF2": -6.28, "r²SCAN+rVV10": -7.0, "optB88-vdW": -6.14, "RPBE": -4.01}, {"member": "Mo(111)", "note": "It is 0.21 eV higher in rev-vdW-DF2 in the lowest pose found with no bond past the usual limit. In DFT 2 of its 4 starts didn't stay whole, and the lowest of those became MoO2I* + I*, so this minimum may be a high and short-lived one, whose energy is no guide to how strongly the face binds it.", "rev-vdW-DF2": -7.29, "r²SCAN+rVV10": -8.03, "optB88-vdW": -7.18, "RPBE": -5.27}, {"member": "Mo(321)", "rev-vdW-DF2": -7.06, "r²SCAN+rVV10": -7.81, "optB88-vdW": -6.9, "RPBE": -4.81}, {"member": "Mo₃Si(110)", "rev-vdW-DF2": -3.93, "r²SCAN+rVV10": -4.19, "optB88-vdW": -3.86, "RPBE": -1.78}, {"member": "Mo₅Si₃(110)", "rev-vdW-DF2": -3.43, "r²SCAN+rVV10": -3.74, "optB88-vdW": -3.36, "RPBE": -1.5}, {"member": "hexagonal MoSi₂(10-11)", "rev-vdW-DF2": -3.61, "r²SCAN+rVV10": -4.06, "optB88-vdW": -3.61, "RPBE": -1.69}, {"member": "tetragonal MoSi₂(110)", "rev-vdW-DF2": -4.47, "r²SCAN+rVV10": -4.61, "optB88-vdW": -4.42, "RPBE": -2.47}, {"member": "tetragonal MoSi₂(112)", "note": "It moves an atom of the slab by 0.82 Å, so it doesn't simply lie on the face as that was cut. In DFT 1 of its 5 starts didn't stay whole, and the lowest of those became MoO2* + 2 I*, so this minimum may be a high and short-lived one, whose energy is no guide to how strongly the face binds it.", "rev-vdW-DF2": -3.28, "r²SCAN+rVV10": -3.78, "optB88-vdW": -3.28, "RPBE": -1.44}], "agreement": {"margin": 0.05, "all methods but RPBE": {"on_each_member's_sign": {"agree": 8, "disagree": 0}, "on_each_pair's_order": {"agree": 27, "disagree": 0, "too_close_to_tell": 1}}, "all methods": {"on_each_member's_sign": {"agree": 8, "disagree": 0}, "on_each_pair's_order": {"agree": 27, "disagree": 0, "too_close_to_tell": 1}}, "r²SCAN+rVV10 against rev-vdW-DF2": {"on_each_member's_sign": {"agree": 8, "disagree": 0}, "on_each_pair's_order": {"agree": 27, "disagree": 0, "too_close_to_tell": 1}, "mean_difference": -0.484, "mean_absolute_difference_as_percent_of_the_mean_size": 9.8, "mean_absolute_difference_in_changes_between_members_as_percent_of_their_mean_size": 14.5}, "optB88-vdW against rev-vdW-DF2": {"on_each_member's_sign": {"agree": 8, "disagree": 0}, "on_each_pair's_order": {"agree": 28, "disagree": 0}, "mean_difference": 0.075, "mean_absolute_difference_as_percent_of_the_mean_size": 1.5, "mean_absolute_difference_in_changes_between_members_as_percent_of_their_mean_size": 3.7}, "RPBE against rev-vdW-DF2": {"on_each_member's_sign": {"agree": 8, "disagree": 0}, "on_each_pair's_order": {"agree": 28, "disagree": 0}, "mean_difference": 2.05, "mean_absolute_difference_as_percent_of_the_mean_size": 41.6, "mean_absolute_difference_in_changes_between_members_as_percent_of_their_mean_size": 9.7}}}]}